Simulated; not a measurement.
{"formula": "Na2Sr3Br8", "space_group": "C2/m", "property": "refractive index and optical absorption", "method": {"name": "r²SCAN+rVV10 by independent particles, moved to HSE06's gap, without excitons, local fields, phonons or spin–orbit coupling", "program": "dft", "known_error": "In our tests on 54 crystals with direct gaps over 1.2 eV, it missed the refractive index measured below the gap by 3% on average, while Abbe numbers were about a quarter too high, and absorption near the edge was often only half the measured."}, "notes": ["The onsets rest on HSE06's gap, which is too narrow in such halides, and leave out excitons, which lower a real edge and so take back part of that error. In our tests on five, that gap lay from 1.5 eV under the measured edge of absorption to 0.3 above it.", "The remaining notes are on the crystal's structure and ground state.", "The gap of a halide in r²SCAN+rVV10 is typically 25 to 35% too narrow, by our tests."], "caution": "Some of these results are doubtful; see the notes after them.", "structure": {"cell": {"a": 13.548, "b": 8.78, "c": 7.669, "beta": 94.5}, "sites": [["Na", "4i", 0.2905, 0, 0.9674], ["Sr", "2a", 0, 0, 0], ["Sr", "4h", 0, 0.2531, 0.5], ["Br", "4i", 0.1235, 0, 0.3438], ["Br", "4i", 0.3804, 0, 0.6481], ["Br", "8j", 0.1322, 0.2315, 0.8425]], "relaxed_in": "r²SCAN+rVV10", "starting_structure": "a calculated one from the Alexandria database"}, "values": {"refractive_index_at_long_wavelengths": 1.69, "electronic_permittivity": 2.86, "refractive_index_at_589_nm": 1.72, "refractive_index_at_589_nm_by_polarisation": {"nearly perpendicular to the bc plane": 1.71, "along b": 1.72, "at 6° from c": 1.72}, "birefringence_at_long_wavelengths": 0.012, "birefringence_at_589_nm": 0.013, "abbe_number": 35, "onset_of_direct_absorption_at_1_per_μm_eV": 5.66, "onset_above_band_gap_eV": 0.11, "onset_of_direct_absorption_at_10_per_μm_eV": 6.38, "direct_absorption_at_589_nm_per_μm": 0, "efficiency_of_an_ideal_solar_cell_0.5_μm_thick_by_direct_absorption_percent": 0.0}, "ground_state": {"method": "r²SCAN+rVV10", "program": "dft", "energy_above_hull_meV_per_atom": 72, "magnetic_order": "none"}, "notes_on_the_results": {"notes": ["Every transition is moved up by 0.58 eV, which makes the least direct gap 5.54 eV, as in HSE06. That is also its band gap.", "The transition across r²SCAN+rVV10's least direct gap, at Γ, is allowed: its Kane energy 2|p|²/m is 2.42 eV, as a mean over polarisations.", "Some polarisation reaches 1 per μm at 5.56 eV, and at 5.82 eV all of them do, a spread of 0.26 eV. The first polarisation lies at 21° from a and the last along b, 90° apart.", "Up to 13 eV, the mean ε₂, smoothed by 0.1 eV, has a peak of 4.2 at 9.5 eV.", "Spin–orbit coupling, which is left out, narrows the least direct gap by 0.11 eV, and may move the onsets by as much."]}, "run_times": {"this_property": ["HSE06 single point with band energies (13 atoms, 18 k-points, bands at 5 k-points): 24 s on 16 vCPUs (Intel Xeon).", "r²SCAN+rVV10 single point with independent-particle optics (13 atoms, 48 k-points, 12-point k-mesh for the optics, 145 bands, k·p interpolation between the k-points): 2.8 min on 4 vCPUs (Intel Xeon).", "r²SCAN+rVV10 single point with independent-particle optics (13 atoms, 48 k-points, 1 k-point for the optics, 57 empty bands): 65 s on 4 vCPUs (Intel Xeon).", "Together these used 22 vCPU-minutes."]}}